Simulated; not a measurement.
{"formula": "NiGaTe", "space_group": "R-3m", "property": "optical response and colour of a metal", "method": {"name": "r²SCAN+rVV10", "program": "dft", "known_error": "In our tests on 21 metals, its reflectance near 633 nm missed the measured one by 4 percentage points in the median, but by 19 to 28 in copper, TiN and AuAl₂, and in an earlier test by 38 in VN."}, "notes": ["The spectrum is that of independent particles, without local fields or spin–orbit coupling. The free electrons' damping isn't calculated, but taken as 0.1 eV. The transitions between bands are smeared by 0.1 eV, and their lifetimes, which would smooth peaks and dips, are left out.", "A reflectance is a flat surface's at normal incidence, and the colour is that of its mirror reflection in daylight. They and ε are means over polarisations. The film is free-standing and has that mean ε, and the sunlight is AM1.5G. The sphere is far smaller than the wavelength, and a value for a range is a mean over photon energy. The dip is the lowest clear local minimum from 390 to 750 nm, and its place is only rough.", "Local fields would change ε most for light polarised perpendicular to its layers.", "The lowest plasmon is taken as the first energy at which ε₁ rises through zero with an ε₂ under 2, or under 5 if that zero is sharp. The strongest peak of energy loss can lie far higher. Over 8 eV ε₁ often grazes zero, so the plasmon can be many eV wide, and another zero could have counted. Its energy hasn't been tested against measurement."], "structure": {"cell": {"a": 3.963, "c": 25.367}, "sites": [["Ni", "6c", 0, 0, 0.1012], ["Ga", "6c", 0, 0, 0.1963], ["Te", "6c", 0, 0, 0.3919]], "relaxed_in": "r²SCAN+rVV10", "starting_structure": "a calculated one from the Alexandria database"}, "values": {"unscreened_plasma_energy_of_free_electrons_eV": 4.74, "least_unscreened_plasma_energy_over_polarisations_eV": 3.44, "polarisation_of_plasmon_and_onset": "across c", "lowest_plasmon_eV": 17.09, "interband_onset_eV": null, "reflectance_percent": {"450 nm": 45, "550 nm": 41, "633 nm": 46, "650 nm": 47}, "permittivity_at_633_nm": {"ε1": 1.9, "ε2": 14}, "dip_in_reflectance": {"wavelength_nm": 540, "reflectance_percent": 41}, "interband_ε2": {"0.5 eV": 25, "0.75 eV": 24, "1 eV": 18, "1.25 eV": 15, "1.5 eV": 14, "2 eV": 13, "3 eV": 12, "5 eV": 9.2}, "colour_CIELAB": {"L*": 71, "a*": 4, "b*": -2, "C*": 5}, "sunlight_absorbed_by_an_opaque_piece_percent": 48, "daylight_through_a_10_nm_film_percent": 34, "width_of_hyperbolic_range_eV": 0.0, "absorption_of_a_small_sphere_in_water_um2_per_um3": {"400 to 700 nm": 16, "700 to 1350 nm": 8.0}, "mean_interband_ε2_from_800_to_2500_nm": 19}, "ground_state": {"method": "r²SCAN+rVV10", "program": "dft", "energy_above_hull_meV_per_atom": 35, "magnetic_order": "none"}, "notes_on_the_results": {"notes": ["The free electrons' plasma energy is 4.74 eV (5.3 across c and 3.4 along c). The plasmon is given for light polarised across c, where the crystal conducts best. That polarisation's ε₁ first rises through zero at 2.02 eV, but with an ε₂ of 12 that is too damped to count as a plasmon. The lowest zero that is sharp, or has little loss, is the plasmon at 17.09 eV.", "For light polarised across c, the ε₂ of the transitions between bands is already over 1 at 0.3 eV, the lowest energy that is looked at, so no onset is given. A clear window, in which it stays under 1 just above the plasmon, is looked for only where the plasmon lies under 5 eV.", "At 633 nm, by axis, ε is −0.50 + 12i across c and 6.7 + 16i along c. Depending on the polarisation, it reflects 47% across c and 45% along c, a contrast of 2 points.", "The absorption of a small sphere of it in water has no strong, clear peak between 0.5 and 5 eV, but rises to 53 μm² per μm³ by 5 eV. The sphere's plasmon needs ε₁ near −3.5 and a small ε₂.", "From 1.07 eV to 2.02 eV, ε₁ is negative for one polarisation and positive for another, and that is the widest of several such stretches. But to count as hyperbolic it has to be larger in size than ε₂ in both, and no such range is 0.05 eV wide. Within that stretch it comes nearest at 1.42 eV, where ε is −2.7 + 14i across c and 2.9 + 15i along c."]}, "run_times": {"this_property": ["r²SCAN+rVV10 single point with independent-particle optics (6 atoms, 578 k-points, 289-point k-mesh for the optics, 92 bands, k·p interpolation between the k-points): 52 s on 4 vCPUs (AMD EPYC)."]}}